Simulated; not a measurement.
{"formula": "FeS2", "space_group": "Pnnm", "property": "point defect", "of": {"defect": "Cl on S's site"}, "method": {"name": "HSE06 supercell at one k-point, with the atoms held where r²SCAN left them after a search in PBEsol, and corrected for its size", "program": "VASP 6.6.1, with our DFT code for the band gap and the permittivities, our DFT code for the step to the valence-band top, and pydefect 0.10.1 for the correction", "known_error": "Twenty donors' levels were 0.13 eV from measured ones on average, but the eight deeper than 0.1 eV were 0.3 off and the worst 1.2. Any check of this hybrid's levels against measurement, here or in the notes, used r²SCAN's step from the supercell's highest filled level to the valence-band top. None was repeated with the hybrid's own step, which is used here. That step is calculated in our DFT code, and is taken to be the same in VASP."}, "notes": ["Charges from +1 to −3 were calculated, in a supercell of 60 atoms whose images lie 9.7 Å apart. There, at one mean-value k-point, away from Γ, VASP relaxed 18 defect structures with PBEsol, and then, with r²SCAN, the best at each charge that the defect held. A relaxation stops, often at its first step in the second functional, once it is predicted to gain under 4 meV more in the first or 8 meV in the second, and that gain is counted. One that runs out of steps may have up to 50 meV left. The size correction (after Kumagai and Oba) uses a static permittivity of 16 to 20 by axis.", "Only the nearest neighbours are listed, so longer bonds may be left out.", "HSE06 may make the gap of a non-magnetic compound of Fe far too wide, as it does pyrite's by over 1 eV, so levels may lie nearer one edge or both than is given.", "The remaining notes are on the crystal's structure and ground state.", "The gap in r²SCAN is typically 20 to 30% too narrow, by our tests."], "structure": {"cell": {"a": 4.431, "b": 5.401, "c": 3.379}, "sites": [["Fe", "2a", 0, 0, 0], ["S", "4g", 0.201, 0.3778, 0]], "relaxed_in": "r²SCAN", "starting_structure": "a measured one from the Crystallography Open Database"}, "values": {"host_band_gap_eV": 2.24, "stable_charges": [1, 0, -1], "transition_levels": [{"charges": "+1/0", "above_valence_band_eV": 0.89, "below_conduction_band_eV": 1.34}, {"charges": "0/-1", "above_valence_band_eV": 1.97, "below_conduction_band_eV": 0.26}]}, "ground_state": {"method": "r²SCAN", "program": "our DFT code", "energy_above_hull_meV_per_atom": 0, "magnetic_order": "none"}, "notes_on_the_results": {"notes": ["VASP then ran HSE06 on four of the defect's structures and on the perfect cell, with the atoms held. Those are the states that were stable in r²SCAN or might become so, and the hybrid hasn't tested any other charge. The valence-band top is the perfect cell's highest level, moved by HSE06's own step from its k-point to the true top, and the gap of 2.2 eV is HSE06's by our DFT code. The step from the perfect cell's highest filled level to the valence-band top is 0.39 eV, by two HSE06 runs in our DFT code on r²SCAN's structures: the perfect supercell at its one k-point, and the crystal's own cell on a k-mesh. Having only one k-point shifts that level, usually downwards through the exact exchange, and counting the step from it cancels that error.", "As the Fermi level rises through the gap, the defect's charge goes from +1 to 0, then −1. (+1/0) lies 0.89 eV above the valence-band top and 1.34 eV below the conduction-band bottom. (0/−1) lies 1.97 eV above the valence-band top and 0.26 eV below the conduction-band bottom.", "Counting from the valence-band top, the study from r²SCAN's energies, in the same gap, has (+1/0) at 1.14 eV; (0/−1) at 1.73 eV.", "At a charge of +1, it has 3 Fe at 2.23 to 2.29 Å and 1 S at 2.51 Å, where S had 1 S at 2.22 Å and 3 Fe at 2.24 Å. At a charge of 0, with one unpaired electron and 38% of the atoms' spin on one S, it has 3 Fe at 2.23 to 2.28 Å and 1 S at 2.65 Å, where S had 1 S at 2.22 Å and 3 Fe at 2.24 Å. At a charge of −1, it has 3 Fe at 2.26 Å, where S had 1 S at 2.22 Å and 3 Fe at 2.24 Å (of which 1 S is now 2.76 Å away), and lies 0.3 Å off the site.", "In HSE06 some of the charge is in a band at a charge of −2, so that state is left out."]}, "run_times": {"this_property": ["Our DFT code, r²SCAN single point (6 atoms, 120 k-points): 3 s on 4 vCPUs (Intel Xeon 6975P-C).", "Our DFT code, HSE06 single point with band energies (6 atoms, 250 k-points, bands at 10 k-points): 1.9 min on 16 vCPUs (Intel Xeon).", "Our DFT code, r²SCAN single point with band energies (6 atoms, 324 k-points, bands at 4 k-points): 12 s on 4 vCPUs (AMD EPYC 7R43).", "Our DFT code, r²SCAN DFPT Γ-point phonons, permittivity and Born charges with their ground state (6 atoms, 200 k-points, further k-points of its own for the field's response): 47 s on 4 vCPUs (Intel Xeon Platinum 8275CL).", "pydefect, finite-size charge corrections, 24 runs: 2 to 4 s each on 4 vCPUs, summing to 62 s.", "Our DFT code, HSE06 single point of the perfect supercell for the step to the valence-band top (60 atoms, 1 k-point): 30 s on 16 vCPUs (Intel Xeon).", "Our DFT code, HSE06 single point with band edges for the step to the valence-band top (6 atoms, 240 k-points): 13 s on 16 vCPUs (Intel Xeon).", "Its runs, timed or not, include those on the perfect crystal, and the semilocal search for the defect's structures."]}}